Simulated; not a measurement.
{"formula": "LiV2I6", "space_group": "C2", "property": "electric field gradients and quadrupole couplings", "method": {"name": "r²SCAN+U+rVV10 (U = 1 eV on V)", "program": "dft", "known_error": "In our tests on 74 crystals, none a known magnet or with a U, 83 quadrupole couplings lay typically 10% from the measured ones, but small ones can be far off, and in four salts with nearly degenerate d orbitals Fe's Mössbauer splittings were mostly 1.6 to 3 times too large."}, "notes": ["The gradients are for atoms at rest. Vzz is the tensor's principal value of largest size. A coupling is the size of eQVzz/h, for the isotope's tabulated quadrupole moment Q (Stone, IAEA, INDC(NDS)-0833, 2021). A site's number counts its element's sites in the structure's order.", "Spin–orbit coupling is left out, which can move the gradients at and beside I. In our tests it moved some heavy elements' by next to nothing, and Bi's in Bi₂Se₃ by over half.", "The gradients are those of the magnetic state, whose order, uneven filling of the orbitals or slight distortion can give a site a gradient or an asymmetry that the structure's symmetry forbids. Where it makes a site's atoms differ, the largest is given. An NQR line leaves out the hyperfine field of that order, which would split it.", "The remaining notes are on the crystal's structure and ground state.", "In our tests on five chlorides and bromides, the gap in r²SCAN with a U was up to 1.5 eV too narrow.", "r²SCAN+U+rVV10 can choose the wrong magnetic order, or give one to a crystal that really has none.", "With a U, an order of the d orbitals can distort a crystal far more than it really does."], "caution": "Some of these results are doubtful; see the notes after them.", "structure": {"cell": {"a": 7.019, "b": 12.265, "c": 6.794, "beta": 90.44}, "sites": [["Li", "2a", 0, 0, 0], ["V", "2a", 0, 0.3352, 0], ["V", "2a", 0, 0.6675, 0], ["I", "4c", 0.1545, 0.5045, 0.2394], ["I", "4c", 0.1681, 0.8266, 0.239], ["I", "4c", 0.1777, 0.1718, 0.2374]], "relaxed_in": "r²SCAN+U+rVV10 (U = 1 eV on V)", "starting_structure": "a guess, made by putting other elements into another crystal's structure, and relaxing or resizing it with learned potentials"}, "values": {"sites": {"Li": {"Vzz_1e21_V_per_m2": 0.0}, "V1": {"Vzz_1e21_V_per_m2": -0.26, "asymmetry": 0.57, "isotope": "51V", "quadrupole_coupling_size_MHz": 0.322, "highest_NQR_line_MHz": 0.067}, "V2": {"Vzz_1e21_V_per_m2": 6.83, "asymmetry": 0.1, "isotope": "51V", "quadrupole_coupling_size_MHz": 8.58, "highest_NQR_line_MHz": 1.84}, "I1": {"Vzz_1e21_V_per_m2": -20.4, "asymmetry": 0.93, "Vzz_axis": "towards a neighbouring Li", "isotope": "127I", "quadrupole_coupling_size_MHz": 340, "highest_NQR_line_MHz": 91.0}, "I2": {"Vzz_1e21_V_per_m2": -20.7, "asymmetry": 0.9, "Vzz_axis": "towards a neighbouring Li", "isotope": "127I", "quadrupole_coupling_size_MHz": 344, "highest_NQR_line_MHz": 92.5}, "I3": {"Vzz_1e21_V_per_m2": -20.5, "asymmetry": 0.97, "Vzz_axis": "towards a neighbouring Li", "isotope": "127I", "quadrupole_coupling_size_MHz": 340, "highest_NQR_line_MHz": 90.5}}}, "ground_state": {"method": "r²SCAN+U+rVV10", "program": "dft", "energy_above_hull_meV_per_atom": 0, "magnetic_order": "ferromagnetic", "kind_of_order_is_decided_in_this_method": false}, "notes_on_the_results": {"notes": ["By Löwdin's projections, I1's p orbital along the axis of Vzz holds 1.90 electrons, and the two across it 1.75 each on average; I2's p orbital along the axis of Vzz holds 1.90 electrons, and the two across it 1.75 each on average; I3's p orbital along the axis of Vzz holds 1.90 electrons, and the two across it 1.75 each on average. These counts move charge from anions to cations, so they compare only between sites with like neighbours, and to about 0.03 electron. In our tests an imbalance of under 0.2 electron followed the gradient poorly.", "At Li, Vzz is under 0.005 in size, and is counted as zero.", "Where the asymmetry is near 1, Vzz's sign and axis say little.", "The remaining notes are on the crystal's structure and ground state.", "The crystal's structure is within 0.1 Å of space group P-31m.", "The crystal's relaxation began in space group P-31m with 9 atoms in the primitive cell, and didn't keep that symmetry.", "The magnetic order is undecided, since the lowest states are too close to rank with confidence.", "The gap depends on the order: in r²SCAN+U+rVV10 and on the same k-points, another state, with opposed spins and no net moment, has a gap that is 0.08 eV wider.", "The electrons with a U may settle in several states, and this is the lowest that a search found in this cell."]}, "run_times": {"this_property": ["r²SCAN+U+rVV10 single point with electric field gradients (9 atoms, 160 k-points, spin-polarised): 57 s on 16 vCPUs (Intel Xeon).", "r²SCAN+U+rVV10 single point (9 atoms, 160 k-points, spin-polarised): 67 s on 16 vCPUs (AMD EPYC).", "Together these used 33 vCPU-minutes."]}}